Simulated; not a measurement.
{"film": "amorphous In–Ga–Zn oxide (In:Ga:Zn = 2:2:1)", "defect": "an added H₂ molecule", "method": "Plane-wave PAW DFT in our DFT code, at the one k-point (¼, ¼, ¼) and at the film's own fixed lattice. r²SCAN found the structures, with the middle of a smooth cutoff at 330 eV in the searches and then at 540 eV. HSE06, DD-PBE0 and HISS are single points at those structures, at 510 eV. DD-PBE0 has 1/ε∞ = 0.278 of exact exchange, by the film's calculated ε∞, and HISS is a double range-separated hybrid. An even number of electrons was relaxed without spin, and then tested for a lower magnetic state in r²SCAN, but in the hybrids only at saddles with a narrow gap. \"HSE06, relaxed\" is no single point, but has each structure converged again in HSE06. At each charge DFT relaxed starting structures about the site, and for a full shell that stayed there a learned potential proposed more. The lowest form at the site was taken, which needn't be the lowest in the cell. Where hops were searched, it then settled, step by step, into any lower minimum that it reaches with its electrons kept, either over less than 0.2 eV or, if that minimum is no hop away, by a way no higher than its lowest hop. Values are for the settled form unless they say otherwise. Only intact H₂ was searched, and a split pair may lie lower. Its turning is treated as a harmonic vibration, which is crude in a wide void. A formation energy has the Fermi level at the conduction edge, counts O from ½O₂ and H from ½H₂ at rest, and has Kumagai and Oba's correction for a charge's images. A level (q/q′) is the Fermi level at which those charges tie. Levels are counted from the same method's conduction edge in the perfect cell, with its atoms at rest, so a negative one is in the gap and a positive one in the band. A hop moves an O or H by over 1.5 Å to another site, or changes what an H is bonded to. It keeps any trapped electrons at every minimum and saddle on its way, and in r²SCAN has a barrier back of at least 0.15 eV. Its barrier is r²SCAN's highest saddle over the start, with no zero-point energy or correction for images. Where it has several, those within 0.1 eV of that one were tested too, and some lower ones, as where its prefactor is large. Its rate adds the waiting time over any of them that lengthens the wait by a quarter or more in some method. An untested one may still be the slowest. A rate is along that one way, and counts no time in any minimum but the start. A hop's end may fall further. A single hop may be undone, so these aren't the activation energies of diffusion. Rates are from harmonic transition-state theory with quantum modes and no thermal expansion, times Skodje and Truhlar's tunnelling factor for a parabolic barrier. A prefactor is one saddle's rate divided by exp(−barrier/kT), so it includes the zero-point energy, which the barrier leaves out. Every method's rate has r²SCAN's prefactor, in which any other mode within 15 cm⁻¹ of zero counts as 15. A site that has no such form, as one that traps nothing, has no value. A hop is a site's lowest of its sort in r²SCAN, even where the defect would sooner ionise. A site has no value where none of that sort was converged, and may have none where its search suggests a lower one, so those that have one needn't be typical. Nor has it one in a method in which the hop is shallow, with a filled level at its start or a counted saddle over the conduction edge or within 0.3 eV of it. Two sites of a cell that give the same values, as where they lead to one form, count once. Each quantity is over the sites that have it in all the methods shown, and a method that lacks over a fifth of its sites isn't shown. Sites are grouped by the metals about the vacant site, the hydroxyl's O or the hydride, and for a level about the O that was taken out.", "film's_making": "The film is modelled by 8 cubic, periodic and stoichiometric cells of 168 atoms, with no surface and no hydrogen of their own. A learned potential cooled each from a melt, at 10 K/ps from 1,900 to 700 K, at no pressure. r²SCAN relaxed the cells to zero pressure, though a cube keeps a shear stress of about 1 GPa, and aged them: it put a vacancy (neutral, and +2) or a proton at each O, or a hydride beside each metal atom, relaxed, undid that and relaxed again, and kept any form that was over 0.04 eV lower with no O–O or metal–metal bond. A wider search can still find lower ones. A sputtered or ALD film isn't made so, and its structure may differ.", "known_errors": {"levels": "At 34 sites r²SCAN's search was repeated with twice the effort and another seed. Of their 60 forms, 49 kept their energy within 0.05 eV. Seven came out lower, by up to 0.4 eV (about 30% of r²SCAN's gap), and four higher, by up to 0.75. Forms in five compositions were relaxed again in cells eight times as large, in r²SCAN at the lower cutoff and with no new search. Some bare vacancies then gave their electrons to the band, and fell by 0.4 to 1.5 eV (30% of r²SCAN's gap or more), so the small cell can hold forms that a film wouldn't. They were all three neutral ones whose filled level lay within 0.3 eV of the conduction edge, three of 13 from there to 0.7, and seven of nine at +1 within 0.6, but none of 13 deeper forms. With electrons kept at the defect, 39 levels moved by 0.05 eV (root mean square; 4% of that gap), and 81 formation energies by 0.06, but 20 others, in which more than five atoms move over 0.5 Å, by 0.18 (15%). At the same structures, 16 r²SCAN levels differed in VASP by 0.04 eV, and 40 formation energies by 0.07 (root mean squares; 3 and 5% of the gap). From each method's conduction edge, 29 levels lay on average 0.57 eV higher in r²SCAN than in the RPA with G₀W₀'s edge, and 0.40 higher in HSE06 (19 and 14% of G₀W₀'s gap). DD-PBE0's and HISS's differed from the RPA's by 2 and 5% of it (root mean squares), though their gaps are 17% wider.", "hops": "At 34 sites r²SCAN's search was repeated with twice the effort and another seed. Of their 50 lowest barriers, 37 stayed within 0.05 eV. The rest moved by a median of 24%, and three several-fold, mostly as the defect began in another form. At the full cutoff and with opposite finite differences, 12 hops' r²SCAN prefactors moved by 0.08 of a decade (root mean square; 20%), but the harmonic approximation itself wasn't tested. Converged again in cells eight times as large, in r²SCAN at the lower cutoff, 61 barriers moved by 0.10 eV (root mean square; 12% of their mean), and most where the defect rearranges the film widely. Nine more had saddles whose filled level lay over r²SCAN's conduction edge or within 0.3 eV of it, and at least four of those ionised. Even with their electrons kept at the defect, the nine fell by 25% on average (17% in HSE06 at those structures), and two by over 75%. At the same structures, 31 r²SCAN barriers differed in VASP by 0.05 eV (root mean square; 6%). Against the RPA at the same structures, 36 barriers of defects with H were on average 12% lower in r²SCAN, and 7 to 8% in HSE06 and DD-PBE0, while HISS's scattered by 12%. For 24 of bare vacancies, the root mean square difference was 5% in HSE06 and DD-PBE0, 10% in r²SCAN and 14% in HISS."}, "lab_check": {"levels": "We found no measured energy of H₂ in such a film, so that is unchecked. In crystalline ZnO, r²SCAN's harmonic H–H stretch was 1.4% under the one that measured lines imply.", "hops": "We found no measured barrier or rate that is known to be this defect's, so these values are unchecked. Models of films' anneals and transistors' drift that were built on like calculations have missed their tests against measurements."}, "density_g/cm³": 5.88, "sites": "8 in 8 cells, each chosen beside its cell's widest void", "of_which_are_in_a_lower_form_of_their_cell,_to_which_the_defect_led,_and_needn't_be_typical": 1, "mean_gap_eV": {"r²SCAN": 1.4, "HSE06": 2.52, "DD-PBE0": 3.49, "HISS": 3.45, "HSE06, relaxed": 2.57}, "the formation energy at charge 0, where H₂ stays whole, in eV": {"sites": 8, "mean": {"r²SCAN": 0.09, "HSE06": 0.21, "DD-PBE0": 0.19, "HISS": 0.16, "HSE06, relaxed": 0.21}, "standard_deviation": {"r²SCAN": 0.12, "HSE06": 0.13, "DD-PBE0": 0.12, "HISS": 0.13, "HSE06, relaxed": 0.13}, "least": {"r²SCAN": -0.1, "HSE06": -0.01, "DD-PBE0": -0.01, "HISS": -0.03, "HSE06, relaxed": 0.0}, "most": {"r²SCAN": 0.32, "HSE06": 0.42, "DD-PBE0": 0.4, "HISS": 0.33, "HSE06, relaxed": 0.43}}, "the barrier of the lowest hop found at charge 0 (H₂ moves to another place), in eV": {"sites": 6, "mean": {"r²SCAN": 0.62, "HSE06": 0.62, "DD-PBE0": 0.62, "HISS": 0.63, "HSE06, relaxed": 0.62}, "standard_deviation": {"r²SCAN": 0.15, "HSE06": 0.12, "DD-PBE0": 0.11, "HISS": 0.11, "HSE06, relaxed": 0.12}, "least": {"r²SCAN": 0.41, "HSE06": 0.45, "DD-PBE0": 0.46, "HISS": 0.51, "HSE06, relaxed": 0.46}, "most": {"r²SCAN": 0.83, "HSE06": 0.8, "DD-PBE0": 0.8, "HISS": 0.82, "HSE06, relaxed": 0.8}}, "log10 of the rate per second of the lowest hop found at charge 0 (H₂ moves to another place), at 100 °C": {"sites": 6, "mean": {"r²SCAN": 4.0, "HSE06": 4.1, "DD-PBE0": 4.1, "HISS": 3.9, "HSE06, relaxed": 4.0}, "standard_deviation": {"r²SCAN": 2.6, "HSE06": 2.2, "DD-PBE0": 2.1, "HISS": 1.9, "HSE06, relaxed": 2.2}}, "log10 of the rate per second of the lowest hop found at charge 0 (H₂ moves to another place), at 250 °C": {"sites": 6, "mean": {"r²SCAN": 6.5, "HSE06": 6.5, "DD-PBE0": 6.5, "HISS": 6.4, "HSE06, relaxed": 6.5}, "standard_deviation": {"r²SCAN": 2.0, "HSE06": 1.7, "DD-PBE0": 1.6, "HISS": 1.5, "HSE06, relaxed": 1.7}}, "log10 of the rate per second of the lowest hop found at charge 0 (H₂ moves to another place), at 400 °C": {"sites": 6, "mean": {"r²SCAN": 7.8, "HSE06": 7.9, "DD-PBE0": 7.9, "HISS": 7.8, "HSE06, relaxed": 7.9}, "standard_deviation": {"r²SCAN": 1.6, "HSE06": 1.4, "DD-PBE0": 1.4, "HISS": 1.3, "HSE06, relaxed": 1.4}}, "the barrier of the lowest hop found at charge 0 (from H₂ to one H on metal and a hydroxyl), in eV": {"sites": 8, "mean": {"r²SCAN": 0.68, "HSE06": 0.7, "DD-PBE0": 0.71, "HISS": 0.79, "HSE06, relaxed": 0.7}, "standard_deviation": {"r²SCAN": 0.3, "HSE06": 0.3, "DD-PBE0": 0.3, "HISS": 0.33, "HSE06, relaxed": 0.3}, "least": {"r²SCAN": 0.27, "HSE06": 0.26, "DD-PBE0": 0.26, "HISS": 0.25, "HSE06, relaxed": 0.27}, "most": {"r²SCAN": 1.11, "HSE06": 1.12, "DD-PBE0": 1.15, "HISS": 1.31, "HSE06, relaxed": 1.13}}, "log10 of the rate per second of the lowest hop found at charge 0 (from H₂ to one H on metal and a hydroxyl), at 100 °C": {"sites": 8, "mean": {"r²SCAN": 3.6, "HSE06": 3.6, "DD-PBE0": 3.4, "HISS": 2.3, "HSE06, relaxed": 3.5}, "standard_deviation": {"r²SCAN": 3.9, "HSE06": 3.8, "DD-PBE0": 3.8, "HISS": 4.1, "HSE06, relaxed": 3.8}}, "log10 of the rate per second of the lowest hop found at charge 0 (from H₂ to one H on metal and a hydroxyl), at 250 °C": {"sites": 8, "mean": {"r²SCAN": 6.0, "HSE06": 6.0, "DD-PBE0": 5.8, "HISS": 5.0, "HSE06, relaxed": 5.9}, "standard_deviation": {"r²SCAN": 2.8, "HSE06": 2.7, "DD-PBE0": 2.7, "HISS": 2.9, "HSE06, relaxed": 2.7}}, "log10 of the rate per second of the lowest hop found at charge 0 (from H₂ to one H on metal and a hydroxyl), at 400 °C": {"sites": 8, "mean": {"r²SCAN": 7.3, "HSE06": 7.3, "DD-PBE0": 7.2, "HISS": 6.6, "HSE06, relaxed": 7.3}, "standard_deviation": {"r²SCAN": 2.2, "HSE06": 2.1, "DD-PBE0": 2.1, "HISS": 2.2, "HSE06, relaxed": 2.1}}}